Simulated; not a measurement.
{"formula": "Cu2ZnIn2S5", "space_group": "Cm", "property": "electronic permittivity and Born charges", "method": {"name": "HSE06 perturbation theory, with the ions held, on the structure from r²SCAN", "program": "dft", "known_error": "In our tests of HSE06 on 19 crystals without moments, the electronic permittivity was typically 2% from the measured one, and at worst 35% too low."}, "notes": ["The structure's stability wasn't tested in HSE06.", "The remaining notes are on the crystal's structure and ground state.", "r²SCAN puts Cu's and Ag's filled d levels too high, so such a compound's gap is typically 0.6 to 1.1 eV too narrow, and can close."], "caution": "Some of these results are doubtful; see the notes after them.", "values": {"electronic_permittivity": null, "refractive_index": null, "principal_refractive_indices": null, "birefringence": null, "reflectance_below_the_gap": null, "electronic_polarisability_Å3_per_formula_unit": null, "electronic_permittivity_tensor": null, "born_charges_e": null}, "structure": {"cell": {"a": 20.263, "b": 3.91, "c": 5.477, "beta": 105.68}, "sites": [["Cu", "2a", 0, 0, 0], ["Cu", "2a", 0.1998, 0, 0.2017], ["Zn", "2a", 0.4062, 0, 0.4154], ["In", "2a", 0.5965, 0, 0.6031], ["In", "2a", 0.8025, 0, 0.8183], ["S", "2a", 0.1005, 0, 0.3269], ["S", "2a", 0.3004, 0, 0.5311], ["S", "2a", 0.4963, 0, 0.7749], ["S", "2a", 0.7001, 0, 0.98], ["S", "2a", 0.9073, 0, 0.1755]], "relaxed_in": "r²SCAN", "starting_structure": "a calculated one from the Materials Project"}, "ground_state": {"method": "r²SCAN", "program": "dft", "energy_above_hull_meV_per_atom": 12, "magnetic_order": "none"}, "notes_on_the_results": {"notes": ["The numbers that follow are only as calculated, and are too unsure to count as results. The response to a field didn't converge with the k-points of our usual mesh, and no finer one was run.", "Electronic permittivity ε∞, with the ions held: 6.06 along b, and from 6.24 to 6.28 in the plane of a and c, with a mean of 6.19. Well below the gap and above the vibrations, the mean gives a refractive index of 2.489, and the birefringence is 0.045.", "Born charges in e, as means over directions, with their range over an element's sites: Cu +0.82 to +0.84, Zn +2.09, In +2.87 to +2.89, S −2.04 to −1.79.", "Where the gap without exact exchange is narrow or closed, as it is here, HSE06's electronic permittivity can be far off."]}, "run_times": {"this_property": ["HSE06 single point (10 atoms, 40 k-points): 25 s on 16 vCPUs (AMD EPYC).", "HSE06 DFPT permittivity and Born charges with their ground state (10 atoms, 40 k-points): 2.1 h on 16 vCPUs (AMD EPYC).", "Together these used 34 vCPU-hours."]}}